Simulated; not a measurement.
{"material": "amorphous SiO₂/largely crystalline HfO₂ with an oxide layer of 75% Al and 25% Ga", "family": "dipole layers between amorphous silica and largely crystalline hafnia", "design": {"dopant": "Ga", "codopant": "Al", "share": 75}, "added_cations_1e14_per_cm2": {"Al": 5.44, "Ga": 1.81}, "method": "Learned potentials made this structure. NEP89 quenched the two films, and PET-MAD relaxed them, and then, with every mass set to 25 u, melted the middle of the stack at 5000 K, held it at 3200 K for 4.5 ps, cooled it to 1400 K in 9 ps and then to 100 K, and relaxed it. r²SCAN at 500 eV (PAW, Γ point, dipole correction) then relaxed it for up to 12 steps, towards 0.12 eV/Å. Atoms tagged 0 stayed where the potentials put them, and those tagged 2 moved as one body. The undoped stacks' and crystalline oxides' values were calculated beforehand in the DFT code, with the same PAW files. A threshold shift is the vacuum step of a blank, which is the same stack with a layer of HfO₂, less this stack's.", "check_against_measurements": "This method missed its check: for six elements, differences between mean shifts were 0.32 V off, where 0.25 was allowed and predicting no change gives 0.44. That supports a large change's direction, and not its size. The other quantities are unchecked. Measured with Al alone, in other stacks: +40 mV for each 10¹⁴/cm² (Suarez-Segovia et al., IEEE Electron Device Letters), and +0.12 V for 0.56 nm of its oxide (Zheng et al., IEEE Transactions on Electron Devices, 2022). No measured shift was compared for Ga.", "limits": "There is no silicon channel, gate metal or fixed charge, and the layer was put at the interface by hand. The potentials have no explicit long-range electrostatics. PET-MAD's energies favour large dipoles more than r²SCAN's do, so it probably exaggerates differences between layers. The slab's free faces can set its gap. The melt's height is fixed by an assumed volume for each oxide, which the added thickness mostly repeats.", "note": "This is one small glass. Its step scatters from glass to glass by 0.6 to 1.2 V, depending on the layer, so only the mean of many is a prediction. A state's shares are as the DFT code divides it among the atoms, and another division would give other shares.", "zero_of_the_shifts": "The blank only adds HfO₂ to HfO₂, which should shift nothing, yet its vacuum step lies 0.26 ± 0.05 V from that of the stack with no layer, for an unknown cause. So the zero of these shifts is unsure by about that much, and those from the blank were mostly more negative than the measured ones.", "threshold_shift_of_all_cells_V": {"mean": 0.193, "standard_error": 0.076, "cells": 128, "mean_from_the_stack_with_no_layer": 0.458}, "r2SCAN": {"vacuum_step_hafnia_less_silica_eV": -3.18, "slab_gap_eV": 3.195, "highest_filled_state_shares": {"Si": 0.04, "O": 0.95, "Hf": 0.0, "Al": 0.0, "Ga": 0.01}, "lowest_empty_state_shares": {"Si": 0.0, "O": 0.4, "Hf": 0.6, "Al": 0.0, "Ga": 0.0}, "threshold_shift_V": 2.329, "largest_force_left_eV_per_angstrom": 1.145, "dopants": {"Al": {"effective_coordination_number": 4.35, "oxygen_bond_angstrom": 1.826, "share_of_its_oxygens_on_Si": 0.52, "share_of_its_oxygens_on_Hf": 0.48}, "Ga": {"effective_coordination_number": 3.89, "oxygen_bond_angstrom": 1.862, "share_of_its_oxygens_on_Si": 0.43, "share_of_its_oxygens_on_Hf": 0.43}}, "Si_O_Si_bridges": 42, "oxygens_on_one_Si": 12, "O_O_bonds": 0}, "structure_from_the_learned_potentials": {"cell_angstrom": [10.5, 10.5, 29.0], "elements": "Si O Si O O O O O O Si O O O O Si Si O Si O Si O O O O Si O Si Si O O Si O O Si Si Si O O O Si O Si O O O Si Si Si Si O O O O O O O O O O O Si Si O O Si O O Si O O O O O O O Hf Hf O O Hf O O O Hf O O Hf O Hf O O Hf O Hf O O Hf Hf O O Hf O O Hf O O O O Hf Hf Hf O O O O O Hf O Hf O O O O O O O O Hf Hf O O O Hf Hf Hf O O O O O O Hf Hf O O O O Al O O Ga Al Al O O O O Ga Al Al O O O Al", "tags": "00010100001101010001111001111001111101100101001000011001000111011110001111212111112121212121211111221211212122221112212222211211122122121222122211111111111111111111", "positions_angstrom": [[9.522, 5.212, 6.659], [1.116, 10.161, 7.87], [8.882, 2.516, 6.653], [2.242, 9.432, 12.047], [2.77, 6.05, 5.827], [7.915, 5.927, 12.376], [8.828, 3.955, 5.876], [6.67, 3.954, 9.225], [2.35, 8.626, 5.945], [1.227, 9.735, 6.28], [8.086, 8.394, 13.189], [9.385, 6.36, 14.491], [7.623, 1.512, 6.386], [4.039, 8.27, 10.286], [9.323, 7.994, 6.599], [3.406, 4.359, 9.399], [2.025, 3.406, 5.564], [4.542, 7.228, 9.11], [2.175, 1.933, 7.615], [1.754, 0.147, 13.026], [8.426, 1.45, 10.753], [0.655, 1.733, 9.79], [1.942, 1.627, 12.284], [5.944, 7.46, 8.291], [6.15, 8.318, 6.911], [2.903, 0.042, 14.255], [8.048, 6.847, 13.723], [10.233, 8.135, 9.665], [2.844, 0.918, 9.914], [8.635, 5.38, 8.027], [1.447, 2.0, 6.158], [4.02, 7.418, 14.034], [5.855, 2.229, 11.206], [5.192, 7.104, 15.168], [9.179, 5.75, 11.335], [3.349, 6.118, 13.224], [1.71, 0.561, 5.437], [4.316, 3.085, 9.392], [4.681, 5.86, 16.006], [3.375, 7.465, 6.395], [9.518, 6.581, 5.817], [7.123, 9.526, 12.544], [7.717, 8.217, 6.491], [4.246, 5.729, 9.734], [3.365, 7.484, 8.021], [2.111, 4.739, 6.541], [2.58, 8.175, 11.059], [8.258, 4.146, 9.002], [6.875, 0.624, 7.552], [3.033, 4.495, 7.836], [9.944, 7.774, 8.105], [0.042, 5.54, 12.113], [2.061, 5.396, 13.965], [5.924, 9.937, 7.004], [8.842, 2.826, 8.25], [9.773, 9.63, 10.113], [4.935, 7.755, 5.94], [0.576, 4.932, 7.039], [10.242, 9.147, 5.911], [1.312, 7.998, 10.052], [8.392, 10.494, 10.044], [5.798, 2.655, 9.661], [5.98, 1.523, 8.544], [9.292, 7.09, 10.449], [1.973, 2.124, 10.733], [8.903, 4.426, 10.445], [6.68, 6.768, 14.625], [1.67, 0.915, 8.767], [10.326, 1.927, 6.281], [8.086, 10.448, 8.397], [2.287, 3.738, 10.487], [2.721, 6.804, 11.921], [6.931, 8.926, 17.906], [9.883, 1.351, 17.628], [1.462, 4.653, 23.558], [10.382, 2.878, 16.226], [8.467, 6.098, 22.028], [8.89, 9.719, 15.734], [9.318, 9.154, 18.886], [10.401, 7.719, 19.469], [0.044, 3.796, 18.324], [8.464, 1.01, 19.923], [6.71, 2.263, 21.552], [10.09, 2.18, 19.44], [1.456, 2.21, 23.496], [6.792, 0.999, 17.693], [3.211, 3.506, 23.135], [10.239, 6.387, 17.923], [6.712, 3.513, 23.139], [3.0, 3.894, 18.424], [4.965, 9.904, 23.555], [3.372, 2.098, 19.237], [10.209, 7.505, 21.537], [3.168, 7.691, 19.468], [8.253, 3.535, 19.354], [1.574, 8.766, 19.239], [8.53, 10.274, 17.521], [5.267, 10.136, 17.393], [6.715, 10.232, 21.742], [8.468, 9.91, 23.553], [6.732, 2.128, 19.436], [3.215, 4.977, 21.743], [4.699, 8.826, 18.922], [6.596, 7.514, 19.312], [10.212, 10.232, 21.731], [5.337, 3.412, 18.919], [3.21, 2.256, 21.547], [0.243, 3.65, 14.277], [4.965, 0.847, 22.033], [10.215, 8.759, 23.121], [1.463, 0.844, 22.02], [10.204, 2.259, 21.541], [1.488, 1.48, 19.804], [1.378, 4.537, 16.243], [8.422, 6.543, 19.843], [8.463, 2.217, 23.504], [4.965, 6.095, 22.032], [4.923, 0.529, 15.531], [3.216, 8.758, 23.125], [6.725, 7.511, 21.546], [3.219, 7.504, 21.542], [3.217, 10.228, 21.734], [4.959, 4.656, 23.563], [3.592, 1.013, 17.546], [4.97, 6.305, 19.807], [1.465, 7.462, 23.49], [5.007, 1.013, 19.91], [1.525, 5.25, 18.032], [8.626, 5.111, 18.177], [8.475, 7.467, 23.503], [6.714, 4.983, 21.749], [5.84, 3.657, 16.028], [8.463, 0.851, 22.026], [1.464, 6.09, 22.024], [4.832, 5.053, 17.834], [4.958, 2.213, 23.509], [1.488, 6.213, 19.948], [4.97, 7.463, 23.501], [8.464, 4.661, 23.56], [10.214, 4.977, 21.739], [6.74, 5.959, 17.965], [6.72, 8.76, 23.131], [10.21, 3.507, 23.131], [1.466, 9.904, 23.546], [5.607, 9.501, 13.054], [3.165, 6.448, 17.898], [5.066, 8.618, 15.84], [4.535, 9.702, 14.383], [3.619, 2.937, 14.696], [1.625, 2.011, 15.777], [7.456, 3.033, 15.422], [5.144, 3.793, 14.328], [9.211, 0.259, 14.373], [6.733, 3.046, 13.677], [4.528, 5.026, 13.232], [8.879, 1.843, 15.198], [8.632, 4.11, 16.442], [7.327, 1.969, 12.188], [2.009, 3.706, 14.775], [0.179, 5.36, 13.798], [7.265, 9.637, 10.931], [7.826, 0.404, 13.194], [0.266, 0.076, 13.603], [3.3, 1.38, 15.647]]}, "structure_after_r2SCAN": {"cell_angstrom": [10.5, 10.5, 29.0], "elements": "Si O Si O O O O O O Si O O O O Si Si O Si O Si O O O O Si O Si Si O O Si O O Si Si Si O O O Si O Si O O O Si Si Si Si O O O O O O O O O O O Si Si O O Si O O Si O O O O O O O Hf Hf O O Hf O O O Hf O O Hf O Hf O O Hf O Hf O O Hf Hf O O Hf O O Hf O O O O Hf Hf Hf O O O O O Hf O Hf O O O O O O O O Hf Hf O O O Hf Hf Hf O O O O O O Hf Hf O O O O Al O O Ga Al Al O O O O Ga Al Al O O O Al", "tags": "00010100001101010001111001111001111101100101001000011001000111011110001111212111112121212121211111221211212122221112212222211211122122121222122211111111111111111111", "positions_angstrom": [[9.522, 5.212, 6.659], [1.116, 10.161, 7.87], [8.882, 2.516, 6.653], [2.383, 9.449, 11.967], [2.77, 6.05, 5.827], [8.177, 5.903, 12.415], [8.828, 3.955, 5.876], [6.67, 3.954, 9.225], [2.35, 8.626, 5.945], [1.227, 9.735, 6.28], [8.46, 8.408, 13.136], [9.816, 6.361, 14.391], [7.623, 1.512, 6.386], [4.121, 8.307, 10.257], [9.323, 7.994, 6.599], [3.421, 4.356, 9.392], [2.025, 3.406, 5.564], [4.542, 7.228, 9.11], [2.175, 1.933, 7.615], [1.999, 0.134, 12.992], [8.532, 1.422, 10.726], [0.704, 1.727, 9.843], [2.169, 1.641, 12.299], [5.944, 7.46, 8.291], [6.15, 8.318, 6.911], [3.208, -0.056, 14.157], [8.443, 6.864, 13.697], [10.315, 8.128, 9.64], [2.89, 0.902, 9.873], [8.635, 5.38, 8.027], [1.447, 2.0, 6.158], [4.324, 7.322, 13.972], [5.941, 2.164, 11.206], [5.535, 6.931, 15.057], [9.359, 5.689, 11.292], [3.63, 6.064, 13.07], [1.71, 0.561, 5.437], [4.342, 3.089, 9.436], [5.14, 5.434, 15.602], [3.375, 7.465, 6.395], [9.518, 6.581, 5.817], [7.364, 9.449, 12.507], [7.717, 8.217, 6.491], [4.24, 5.737, 9.742], [3.365, 7.484, 8.021], [2.111, 4.739, 6.541], [2.669, 8.188, 11.005], [8.258, 4.146, 9.002], [6.875, 0.624, 7.552], [3.033, 4.495, 7.836], [9.944, 7.774, 8.105], [0.26, 5.394, 11.973], [2.386, 5.265, 13.8], [5.924, 9.937, 7.004], [8.842, 2.826, 8.25], [9.878, 9.631, 10.07], [4.935, 7.755, 5.94], [0.576, 4.932, 7.039], [10.242, 9.147, 5.911], [1.397, 7.982, 10.02], [8.487, 10.477, 10.002], [5.824, 2.643, 9.673], [5.98, 1.523, 8.544], [9.436, 7.065, 10.468], [2.067, 2.109, 10.724], [8.928, 4.393, 10.436], [7.089, 6.788, 14.627], [1.67, 0.915, 8.767], [10.326, 1.927, 6.281], [8.086, 10.448, 8.397], [2.322, 3.733, 10.498], [2.852, 6.856, 11.914], [7.364, 8.784, 17.759], [10.357, 1.17, 17.442], [1.971, 4.472, 23.366], [10.788, 2.719, 16.028], [8.976, 5.917, 21.835], [9.225, 9.565, 15.618], [9.762, 8.931, 18.727], [10.913, 7.538, 19.27], [0.524, 3.629, 18.139], [8.95, 0.825, 19.724], [7.22, 2.082, 21.36], [10.59, 1.999, 19.233], [1.965, 2.029, 23.303], [7.238, 0.862, 17.512], [3.72, 3.325, 22.942], [10.742, 6.208, 17.742], [7.221, 3.332, 22.946], [3.476, 3.682, 18.179], [5.474, 9.723, 23.362], [3.866, 1.944, 19.08], [10.718, 7.324, 21.344], [3.687, 7.448, 19.258], [8.748, 3.354, 19.162], [2.088, 8.536, 19.0], [8.958, 10.116, 17.404], [5.683, 9.984, 17.272], [7.224, 10.051, 21.549], [8.977, 9.729, 23.36], [7.216, 1.975, 19.249], [3.724, 4.796, 21.55], [5.166, 8.653, 18.796], [7.074, 7.331, 19.129], [10.721, 10.051, 21.538], [5.782, 3.291, 18.913], [3.719, 2.074, 21.354], [0.581, 3.545, 14.12], [5.474, 0.666, 21.84], [10.724, 8.578, 22.928], [1.972, 0.663, 21.827], [10.713, 2.078, 21.348], [1.981, 1.308, 19.638], [1.793, 4.382, 16.046], [8.91, 6.334, 19.664], [8.972, 2.036, 23.312], [5.474, 5.914, 21.839], [5.282, 0.283, 15.391], [3.726, 8.577, 22.932], [7.234, 7.33, 21.353], [3.728, 7.323, 21.35], [3.726, 10.047, 21.542], [5.468, 4.475, 23.37], [4.028, 0.898, 17.386], [5.469, 6.148, 19.674], [1.974, 7.281, 23.298], [5.51, 0.816, 19.706], [2.038, 5.066, 17.808], [9.128, 4.955, 18.013], [8.984, 7.286, 23.31], [7.223, 4.802, 21.556], [6.258, 3.391, 16.078], [8.972, 0.67, 21.834], [1.973, 5.909, 21.831], [5.347, 4.79, 17.633], [5.467, 2.032, 23.316], [2.009, 6.001, 19.749], [5.479, 7.282, 23.308], [8.974, 4.48, 23.367], [10.723, 4.796, 21.546], [7.198, 5.778, 17.78], [7.229, 8.579, 22.938], [10.72, 3.326, 22.938], [1.975, 9.723, 23.353], [5.883, 9.246, 13.05], [3.731, 6.227, 17.65], [5.3, 8.364, 15.858], [4.745, 9.434, 14.316], [4.056, 2.907, 14.642], [2.031, 1.884, 15.55], [7.852, 2.915, 15.267], [5.466, 3.98, 14.34], [9.432, 0.112, 14.241], [7.017, 3.129, 13.623], [4.83, 4.997, 12.98], [9.217, 1.7, 15.08], [9.036, 3.978, 16.276], [7.455, 1.955, 12.13], [2.38, 3.554, 14.555], [0.514, 5.264, 13.646], [7.415, 9.577, 10.903], [7.975, 0.371, 13.162], [0.519, 0.013, 13.565], [3.734, 1.283, 15.494]]}, "run_times": ["melt and quench of 2 cells with the learned potential PET-MAD, 64 runs (164 atoms): 2,020 to 6,448 s each on 4 vCPUs (AMD EPYC, Intel Xeon).", "r²SCAN relaxation, 128 runs (164 atoms): 102 to 666 s each on 16 vCPUs (AMD EPYC, Intel Xeon).", "HSE06 single point, 4 runs (164 atoms): 408 to 1,128 s each on 16 vCPUs (AMD EPYC, Intel Xeon)."]}